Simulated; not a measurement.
{"formula": "LiSc2Br6", "space_group": "C2/c", "property": "Bader charges", "method": {"name": "r²SCAN+rVV10, with Bader's analysis of the density", "program": "our DFT code", "known_error": "In our tests on over 100 crystals, our DFT code's and VASP's mean charges of an element differed by 0.01 e in the median, and by about 0.3 e at most, in perchlorates, where our DFT code's match a calculation with all the electrons."}, "notes": ["Sites are numbered by element in the order of the structure's list, and are given only where an element's atoms differ by 0.05 e or more.", "A Bader charge is not an oxidation state: in a salt it's usually smaller, and in an alloy it also counts how the atoms share the space.", "Our own script averages the atoms' charges, and gives any maximum of the density on a bond between two like atoms of a non-metal or metalloid to those atoms.", "The remaining notes are on the crystal's structure and ground state.", "Without a U, the gap in r²SCAN+rVV10 of a compound with moments on an open d shell can be several times too narrow.", "r²SCAN+rVV10 can choose the wrong magnetic order, or give one to a crystal that really has none."], "values": {"mean_charges_e": {"Li": 0.91, "Sc": 1.75, "Br": -0.73}, "charges_of_unlike_sites_e": {"Br1": -0.75, "Br2": -0.78, "Br3": -0.67}, "mean_basin_volumes_Å3": {"Li": 3.9, "Sc": 11.3, "Br": 36.0}}, "structure": {"cell": {"a": 13.034, "b": 11.365, "c": 6.686, "beta": 100.97}, "sites": [["Li", "4e", 0, 0.085, 0.25], ["Sc", "8f", 0.2448, 0.4016, 0.9894], ["Br", "8f", 0.117, 0.2493, 0.1125], ["Br", "8f", 0.1273, 0.0753, 0.6322], ["Br", "8f", 0.1347, 0.4207, 0.6225]], "relaxed_in": "r²SCAN+rVV10", "starting_structure": "a calculated one from the Alexandria database"}, "ground_state": {"method": "r²SCAN+rVV10", "program": "our DFT code", "energy_above_hull_meV_per_atom": 18, "magnetic_order": "antiferromagnetic"}, "run_times": {"this_property": ["Our DFT code, r²SCAN+rVV10 single point with Bader charges (18 atoms, 90 k-points, spin-polarised): 66 s on 16 vCPUs (Intel Xeon)."]}}